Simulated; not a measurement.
{"defect": "a vacancy of O", "passivant": "F", "place": "0.2 Å into the amorphous HfO₂ from interface 2, the first interface of SiO₂ with HfO₂", "stack": "La-doped HfO₂/SiO₂ on Si(001)", "series": ["the passivants of one O vacancy (at O176, a vacancy of O) in a stack of La-doped HfO₂/SiO₂ on Si(001), by the passivant"], "model": "The clean cell has 287 atoms and is 10.9 × 10.9 Å in the plane. It repeats 16 Å of Si, 6 Å of amorphous SiO₂, 11 Å of amorphous HfO₂ and 6 Å of amorphous SiO₂, with no vacuum. The cell is a periodic stack of 16 Å of Si(001), at its own r²SCAN lattice in the plane, and 11 Å of amorphous HfO₂, of about 9.0 g/cm³, with 6 Å of amorphous SiO₂ between them on each side. Two La atoms (1.7×10¹⁴ cm⁻²) lie at each interface of the SiO₂ with the HfO₂, as a dipole layer. The channel's two faces have 24 Si–O and 4 Si–H bonds, and 2 Si–Si between their own atoms. The film has just enough oxygen to close every shell. The learned potentials NEP89 and PET-MAD melted the film and cooled it over about 160 ps, with restraints that kept the faces' chosen bonds, the layers and a small dipole, and kept it from crystallising. It was chosen from several such quenches for a clean gap and a weak field in the channel, in r²SCAN. r²SCAN made and undid 24 defects in it, to let it settle, and relaxed its atoms and its period. A real interface has many local structures, and this is only one model.", "method": "Plane-wave PAW DFT in our DFT code, with waves that fade out about a cutoff of 510 eV and end at 561, the one k-point (¼, ¼, ¼) and 0.01 eV of Gaussian smearing. The meta-GGA r²SCAN and the screened hybrid HSE06 each relaxed all the atoms, at a fixed lattice. The learned potential PET-MAD, which knows no charge, relaxed 42 starts of the bare defect and 48 with the passivant, and proposed their forms. Rough neutral single points, and then the relaxed states' orbitals, suggested which charges could be stable with the Fermi level between about -1.6 and 2.7 eV on HSE06's scale below. No charge past ±4 was tried, nor past ±2 in a cell that differs from the clean one only by an O atom or an added H. r²SCAN relaxed the likeliest forms, and any that were built by rule, with the charge +2, +1 or 0 when bare and +1 or 0 with the passivant. In each charge that the bare defect or the passivated one held, it also relaxed any new form among the lowest two that another learned potential found from those forms and 32 or more distortions. For the bare and the passivated defect that search had two rounds, whose starts and forms are counted together, repeats included. The second had more and other distortions, and handed up to twice as many forms to r²SCAN. HSE06 relaxed the lowest of them, and further starts. Each charge's lowest state was then solved again with a free spin and a search for lower electronic states. A charge counts only if it stays at the defect, and its periodic images are removed by this study's own solution of Komsa and Pasquarello's model for layered dielectrics. The single points are only of the charges that HSE06 holds. So small a cell can't show a shallow level. A layer's band edges are calculated apart, in the same functional on a k-mesh, and lined up by the potential at its inner atoms. They are the bulk material's, and lack a thin layer's confinement, though a monolayer's are those of the lone sheet. A crystal's have r²SCAN's shift from spin–orbit coupling, which nothing else has, and a glass's lie in the tails of its bands. No energy has vibrations or temperature.", "known_errors": "Against 10 measured activation energies of H₂'s reaction with dangling bonds and of the H's loss, with zero-point terms, HSE06 was 0.35 eV off on average (16% of their size). That missed our marks, but beat predicting no change between like cases. The others' mean misses were: HISS 0.36 eV (17%), r²SCAN 0.39 eV (18%). At the Si and Ge of a channel, its barriers counted from H₂ in the gas were on average 0.33 eV too low (21%), and its energies to free an H atom 0.48 eV too high (18%). Some of the measured barriers count from H₂ dissolved in the oxide, which could move that first error by 0.1 eV (6%) either way. Those are all in Si, SiGe, SiC or SiO₂, and no other material's, passivant's or step's energy was checked. r²SCAN's anharmonic X–H stretches were on average 2.6% from 12 measured ones, some of them on free surfaces. That failed our check, as it did no better between like cases than predicting no change. Against 10 measured levels of dangling bonds at Si and SiC under SiO₂, HSE06 was 0.58 eV off on average (28% of the gap). That failed our check, as it did no better between like cases than predicting no change. On Si its +1/0 levels were on average 0.31 eV too low (28%), and its 0/−1 levels 0.13 eV too high (12%). On SiC those of a C adatom over a second-layer C, which may not be the measured centre, were 2.01 eV too high (62%). Against 46 measured levels of main-group defects in bulk crystals, placed in the middle of such stacks' channels, HSE06 gave a value for 43, and was 0.13 eV off on average (7% of the gap). That missed our marks, but beat predicting no change between like cases. Against 24 measured levels of transition metals placed likewise, HSE06 was 0.18 eV off on average (13% of the gap). That passed our check. Against 9 measured levels in insulators, which are less surely assigned, HSE06 gave a value for 7, and was 0.54 eV off on average (8% of the insulator's calculated gap), mostly too low. That missed our marks, but beat predicting no change between like cases. Against 36 measured valence offsets at insulators, HSE06 was 0.73 eV off on average (36% of their size), mostly too low. That missed our marks, but beat predicting no change between like cases. HSE06's isotropic hyperfine couplings were a median of 22% from 9 measured ones. That missed our marks, but beat predicting no change between like cases. A 4×4 k-mesh moved r²SCAN's formation energies of seven defects by up to 0.03 eV (about 1%) in a stack on Si that is 12 Å wide, and a Si vacancy's by 0.18 eV (about 5%) in one of 11 Å. The search for forms had one round unless the method says two, and it can miss a lower one, above all in a glass. After one round, a harder search put some charge over 0.1 eV lower in r²SCAN in 18 of 70 random defects, by 0.55 eV on average (19% of those formation energies) and up to 1.3. After two, a third round did so in 8 of 50 others, by 0.47 eV on average (23% of those formation energies) and up to 1.0. A state with fewer than two unpaired electrons had our DFT code's light search for lower electronic states, and its standard one lowered none of 180 such states. In 139 defects, VASP's r²SCAN levels on the same structures differed by 0.02 eV on average (0.8% of the first layer's HSE06 gap). In 73 cases drawn at random, a wider search from another seed found a passivated form over 0.1 eV lower in r²SCAN for 21, by up to 3.44 eV (74% of its binding energy). In 69 cases, VASP's r²SCAN binding energy on the same structures differed by 0.03 eV on average (0.5%).", "notes": ["The lone interstitial: In HSE06's charge −1 it brings the new bonds O226–Hf265, Hf248–F288 and Hf268–F288.", "Bare: In HSE06's charge +2 the stack has rebonded well beyond the defect, and an atom over 5 Å away has moved by over 1 Å. Its energy and levels include that rearrangement.", "Bare: No vacancy was annealed. An ionic glass can close up around an ionised one, so charge +2 may reach lower forms, which would raise its levels. In two bulk cells of amorphous IGZO, anneals gained 0.5 to 0.9 eV, though much of that may have been the glass's own ageing.", "Bare: The defect may have further levels in its own layer's wider gap, since a charge whose orbital lies in the bands of Si can't be kept on it here.", "Bare: At a level outside the gap of Si, one of the two charges would in time give its carrier to those bands. It stays at the defect here, since this thin cell's gap is wider or its own atoms hold it.", "With the passivant: Other charges were tried only in r²SCAN, which gave none that HSE06 took up. This cell can't show a shallow level.", "With the passivant: The defect may have further levels in its own layer's wider gap, since a charge whose orbital lies in the bands of Si can't be kept on it here."], "conventions": "Edges, levels and orbitals count from each functional's own valence edge of Si, where that layer comes nearest to the bare defect, though a lone interstitial inside that layer counts from the edge at its own place. A built-in field makes that edge vary with depth, which moves any energy that changes the charge. A binding energy is what it takes to remove the passivant, and a reaction energy is negative where passivation gives energy off. An energy at an edge or at mid-gap has the Fermi level there in Si, and each defect in its lowest held charge. Atoms keep their numbers in the clean stack, added ones follow those, and z runs across the layers. Each near atom is at its periodic image nearest the defect, so a bond may cross the cell's edge. An IAO charge is an atom's charge in our DFT code's intrinsic atomic orbitals.", "band_edges_eV": {"HSE06": {"Si": {"valence": 0.0, "conduction": 1.13}, "amorphous SiO₂": {"valence": -3.7, "conduction": 3.77}, "amorphous HfO₂": {"valence": -2.35, "conduction": 3.21}}, "HISS": {"Si": {"valence": 0.0, "conduction": 1.41}, "amorphous SiO₂": {"valence": -4.21, "conduction": 4.33}, "amorphous HfO₂": {"valence": -2.71, "conduction": 3.64}}, "TASK": {"Si": {"valence": 0.0, "conduction": 1.0}, "amorphous SiO₂": {"valence": -3.45, "conduction": 5.04}, "amorphous HfO₂": {"valence": -2.09, "conduction": 3.23}}, "r²SCAN": {"Si": {"valence": 0.0, "conduction": 0.76}, "amorphous SiO₂": {"valence": -3.1, "conduction": 3.26}, "amorphous HfO₂": {"valence": -1.85, "conduction": 2.6}}, "G₀W₀ from HSE06, in the bulk crystal, on HSE06's scale, with no like correction to the defect's levels": {"known_error": "G₀W₀'s edges aren't shown to be better than the hybrids'. It has no vertex terms or vibrations, its gap of Si is 1.41 eV, or 26% over the 1.12 measured at room temperature, and a start from r²SCAN made seven crystals' gaps 6 to 15% narrower.", "Si": {"valence": -0.55, "conduction": 0.86}}}, "binding_energy_eV": {"against a free F atom": {"with both in charge +1": {"HSE06": 6.33, "HISS": 6.39, "r²SCAN": 6.56}, "at the valence edge": {"HSE06": 3.96, "HISS": 3.8, "r²SCAN": 4.65}, "at mid-gap": {"HSE06": 4.52, "HISS": 4.51, "r²SCAN": 5.03}, "at the conduction edge": {"HSE06": 5.09, "HISS": 5.21, "r²SCAN": 5.41}}, "against interstitial F, as found at one place 4.0 Å into the amorphous HfO₂": {"at the valence edge, where HSE06 gives that the charge −1": {"HSE06": 0.38}, "at mid-gap, where HSE06 gives that the charge −1": {"HSE06": 0.38}, "at the conduction edge, where HSE06 gives that the charge −1": {"HSE06": 0.38}}}, "reaction_energy_at_mid-gap_eV": {"exchanging atoms with F₂ molecules": {"HSE06": -3.75, "HISS": -3.86, "r²SCAN": -4.17}, "from HF, giving off 1/2 H₂": {"HSE06": -0.84, "HISS": -0.82, "r²SCAN": -1.35}}, "effect on the gap of Si": {"bare, it has the charge +2 across the gap, as a fixed charge or an ionised donor; with the passivant, it has the charge +1 across the gap, as a fixed charge or an ionised donor": ["HSE06", "HISS", "r²SCAN"]}, "lowest_held_charges_as_the_Fermi_level_rises_through_that_gap": {"bare": {"HSE06": ["+2"], "HISS": ["+2"], "TASK": ["+2"], "r²SCAN": ["+2"]}, "passivated": {"HSE06": ["+1"], "HISS": ["+1"], "r²SCAN": ["+1"]}}, "charge_transition_levels_eV": {"bare": {"+1/0, which are never the lowest together in HSE06": {"HSE06": 0.71, "HISS": 1.11, "TASK": 0.46, "r²SCAN": 0.45}}, "passivated": "No deep level was found."}, "agreement_of_the_functionals": {"spread_of_the_binding_energy_at_mid-gap": "0.52 eV, or 12% of HSE06's binding energy", "all_give_the_reaction_with_the_elements_one_sign": true, "all_give_one_effect_on_the_gap": true}, "bare_at_mid-gap_in_HSE06": [{"charge": "+2", "net_spin_moment_mu_B": 0, "atoms": [{"atom": "Si206", "bonds_angstrom": {"O232": 1.607, "O174": 1.622, "O147": 1.625, "O190": 1.702}, "bond_angles_degrees": [101.1, 102.3, 102.7, 114.1, 114.8, 121.5], "iao_charge": 1.72, "iao_charge_in_the_clean_stack": 1.73}, {"atom": "La245", "bonds_angstrom": {"O128": 2.356, "O237": 2.437, "O267": 2.457, "O166": 2.476, "O207": 2.576, "O200": 2.639, "O186": 2.792}, "iao_charge": 1.34, "iao_charge_in_the_clean_stack": 1.3}, {"atom": "La216", "bonds_angstrom": {"O211": 2.243, "O284": 2.262, "O237": 2.541, "O193": 2.63, "O190": 2.647, "O267": 2.664, "O244": 2.912}, "iao_charge": 1.29, "iao_charge_in_the_clean_stack": 1.23}, {"atom": "Hf127", "bonds_angstrom": {"O284": 2.021, "O270": 2.062, "O179": 2.07, "O283": 2.08, "O219": 2.1, "O126": 2.118}, "iao_charge": 1.57, "iao_charge_in_the_clean_stack": 1.58}, {"atom": "O174", "bonds_angstrom": {"Si206": 1.622, "Hf287": 2.048}, "bond_angles_degrees": [165.5], "iao_charge": -0.89, "iao_charge_in_the_clean_stack": -0.73}, {"atom": "Hf137", "bonds_angstrom": {"O267": 2.054, "O123": 2.059, "O211": 2.07, "O253": 2.07, "O276": 2.072, "O225": 2.097}, "iao_charge": 1.51, "iao_charge_in_the_clean_stack": 1.51}, {"atom": "O237", "bonds_angstrom": {"Si215": 1.623, "La245": 2.437, "La216": 2.541}, "bond_angles_degrees": [105.2, 117.5, 136.0], "iao_charge": -0.86, "iao_charge_in_the_clean_stack": -0.89}, {"atom": "O150", "bonds_angstrom": {"Si129": 1.662, "Hf252": 2.102, "Hf273": 2.514}, "bond_angles_degrees": [90.9, 119.1, 139.9], "iao_charge": -0.86, "iao_charge_in_the_clean_stack": -0.85}], "distances_across_the_defect_angstrom": {"Si206–La216": 3.58, "La245–La216": 3.96, "Si206–La245": 4.87}, "new_bonds_angstrom": {"O126–Hf127": 2.12, "O150–Hf273": 2.51, "O174–Si206": 1.62, "Hf197–O222": 2.35, "O198–Hf251": 2.28, "O226–Hf265": 2.14}, "broken_bonds_angstrom": {"Hf127–O174": 3.86, "Hf137–O237": 3.43, "O150–Hf255": 2.89, "Hf197–O226": 3.08, "O198–Hf242": 3.24, "La216–O270": 3.41, "O226–Hf243": 2.92, "O278–Hf279": 3.35}, "largest_move_of_a_host_atom_angstrom": {"within 5 Å": 1.34, "beyond": 1.01}, "localised_orbitals": [{"eV": 2.83, "spin": "both", "filling": 0.0, "share_on_the_near_atoms": 0.5, "largest_shares": {"La245": 0.26, "La216": 0.09, "Hf268": 0.05, "O147": 0.05}}], "included_correction_for_periodic_images_eV": -0.58}], "passivated_in_HSE06": [{"charge": "+1", "net_spin_moment_mu_B": 0, "atoms": [{"atom": "F288", "bonds_angstrom": {"Si206": 1.66, "La245": 2.668, "La216": 2.684}, "bond_angles_degrees": [98.9, 103.7, 129.1]}], "new_bonds_angstrom": {"Si206–F288": 1.66, "La216–F288": 2.68, "La245–F288": 2.67}, "largest_move_of_a_host_atom_angstrom": {"within 5 Å": 0.22, "beyond": 0.27}, "included_correction_for_periodic_images_eV": -0.08, "near_atoms_angstrom": {"F288": [0.0, 0.0, 0.0], "Si206": [1.49, -0.49, 0.53], "O147": [1.2, -0.62, 2.07], "O190": [2.35, 0.79, -0.09], "O232": [1.93, -1.82, -0.17], "La245": [-2.38, -0.31, 1.16], "La216": [0.39, 2.65, 0.05], "O194": [0.05, -0.41, -2.73], "O237": [-2.27, 1.76, -0.7], "O267": [-1.69, 1.9, 1.67], "O207": [-2.1, -2.73, 0.23], "O284": [0.64, 2.58, 2.3], "Si202": [0.95, 0.8, -3.32], "Si138": [-1.42, -0.88, -3.25], "O191": [-2.03, -2.02, -2.3], "O244": [0.33, 2.27, -2.89], "O234": [2.43, 0.76, -2.68]}}], "higher_forms_with_the_passivant": {"charge +1": {"r²SCAN": [{"eV_higher": 0.51, "net_spin_moment_mu_B": 0, "new_bonds_angstrom": {"O177–Hf189": 2.34, "Si206–O231": 1.76, "La216–F288": 2.36, "La245–F288": 2.32}, "broken_bonds_angstrom": {"Hf153–O231": 3.16}}]}}, "charges_tried_and_not_held_with_the_passivant": {"r²SCAN": {"0": "an electron lay in the stack's own empty states, wholly or in part"}}, "run_times": ["r²SCAN relaxation in our DFT code, 22 runs (286 to 288 atoms): 182 to 4,340 s each on 16 vCPUs (AMD EPYC, AMD EPYC 9755, Intel Xeon).", "search of the defect's forms with the learned potential PET-MAD, 6 runs (286 to 288 atoms): 223 to 446 s each on 16 vCPUs (AMD EPYC, Intel Xeon).", "r²SCAN single point with a search for lower states in our DFT code, 6 runs (286 to 288 atoms): 214 to 572 s each on 32 vCPUs (AMD EPYC).", "r²SCAN rough single points on the proposed forms in our DFT code, 14 runs (286 to 288 atoms): 80 to 554 s each on 16 vCPUs (AMD EPYC, Intel Xeon).", "r²SCAN relaxation in our DFT code, 13 runs (286 to 288 atoms): 18 to 53 s each on one H100.", "relaxations with a learned potential, and not DFT, 10 runs (286 to 288 atoms): 7 to 22 s each on one shared H100.", "r²SCAN single point with a search for lower states in our DFT code, 2 runs (286 atoms): 20 to 48 s each on one H100.", "HSE06 relaxation in our DFT code, 2 runs (287 atoms): 473 to 2,087 s each on 32 vCPUs (AMD EPYC, Intel Xeon).", "HSE06 single point with a search for lower states in our DFT code (287 atoms): 79 s on one H200.", "HSE06 relaxation in our DFT code, 4 runs (286 to 288 atoms): 27 to 170 s each on one H100.", "HSE06 single point with a search for lower states in our DFT code, 5 runs (286 to 288 atoms): 73 to 84 s each on one H100.", "HISS single point with a search for lower states in our DFT code, 4 runs (286 to 287 atoms): 94 to 98 s each on one H100.", "HISS single point with a search for lower states in our DFT code (287 atoms): 97 s on one H200.", "TASK single point with a search for lower states in our DFT code, 3 runs (286 atoms): 21 to 46 s each on one H100.", "TASK single point with a search for lower states in our DFT code (287 atoms): 197 s on 32 vCPUs (AMD EPYC)."]}